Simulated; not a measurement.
{"formula": "Hf3Cu2Au", "space_group": "P4mm", "property": "relaxed structure and formation energy", "method": {"name": "r²SCAN", "program": "our DFT code", "known_error": "On alloys and other crystals with few anions or none in our tests, it missed measured formation enthalpies by 0.05 eV per atom and volumes by 1.5% on average. Its competing phases and elements may have used any of our builds. Put on one zero, their energies agreed within 0.13 meV per atom in nine of ten, but about one magnetic run in fifty ended in another state."}, "notes": ["A learned potential took the relaxation's first steps, and DFT finished it. No distortion of lower symmetry was looked for, except any that an order of spins or orbitals brings, so the crystal may be unstable against one.", "The values with spin–orbit coupling rest on a further run, with no atom moved and the spins started along c. All the others leave it out. In our tests on six compounds, our DFT code and VASP differed by 0.01 eV per atom on average in the coupling's effect on the formation energy.", "The hull is built from a list of measured and predicted phases of these elements, in the same method. Most of those were relaxed by a learned potential and then loosely by DFT, which in a few left the potential's cell as it was.", "In our tests the cohesive energies of 22 transition metals missed by 0.4 eV per atom on average, and a compound carries its elements' errors in proportion.", "The states at the Fermi level are averaged over about 0.1 eV.", "A label such as Hf1 counts that element's sites, in the structure's order.", "The formation energy is relative to hcp Hf, fcc Cu and fcc Au.", "Our list of phases has no other structure of this formula, so none was compared."], "caution": "Some of these results are doubtful; see the notes after them.", "values": {"formation_energy_eV_per_atom": -0.252, "energy_above_hull_meV_per_atom": 72, "cohesive_energy_eV_per_atom": 5.3, "band_gap_eV": 0.0, "states_at_fermi_level_per_eV_per_atom": 0.66, "unenhanced_sommerfeld_coefficient_mJ_per_K2_per_mol_of_atoms": 1.56, "density_g_per_cm3": 13.46, "volume_Å3_per_atom": 17.67, "magnetic_order": "ferromagnetic", "kind_of_order_is_decided_in_this_method": false, "net_moment_μB_per_formula_unit": 0.32, "formation_energy_with_spin_orbit_eV_per_atom": -0.265, "band_gap_with_spin_orbit_eV": 0.0, "states_at_fermi_level_with_spin_orbit_per_eV_per_atom": 0.71, "dimensions_of_bonding": 3, "is_polar": true, "nearest_neighbours_Å": {"Cu–Au": 2.73, "Hf–Cu": 2.78}, "neighbours": {"Hf1": "5 Cu (4 at 2.81 and 1 at 2.99 Å), 4 Au at 2.83 Å and 5 Hf (1 at 3.20 and 4 at 3.31 Å)", "Hf2": "4 Cu at 2.86 Å and 9 Hf (4 at 3.06, 1 at 3.20 and 4 at 3.31 Å)", "Hf3": "4 Cu at 2.78 Å, 1 Au at 2.91 Å and 8 Hf (4 at 3.06 and 4 at 3.31 Å)", "Cu1": "4 Au at 2.73 Å and 5 Hf (4 at 2.78 and 1 at 2.99 Å)", "Cu2": "8 Hf (4 at 2.81 and 4 at 2.86 Å), 1 Au at 3.14 Å and 4 Cu at 3.31 Å", "Au": "5 Cu (4 at 2.73 and 1 at 3.14 Å) and 5 Hf (4 at 2.83 and 1 at 2.91 Å)"}, "shortest_distances_of_other_pairs_Å": {"Au–Au": 3.31}, "lowest_mixture_of_other_formulas": [{"formula": "Hf7Cu10", "space_group": "Cmce", "share_of_atoms": 0.567, "formation_energy_eV_per_atom": -0.19, "structure_is_from": "the Materials Project"}, {"formula": "Hf2Au", "space_group": "I4/mmm", "share_of_atoms": 0.3, "formation_energy_eV_per_atom": -0.461, "structure_is_from": "the Materials Project"}, {"formula": "HfAu", "space_group": "P4/nmm", "share_of_atoms": 0.133, "formation_energy_eV_per_atom": -0.584, "structure_is_from": "the Materials Project"}], "energy_above_that_mixture_meV_per_atom": 72}, "structure": {"cell": {"a": 3.313, "c": 9.66}, "sites": [["Hf", "1a", 0, 0, 0], ["Hf", "1a", 0, 0, 0.3313], ["Hf", "1b", 0.5, 0.5, 0.5352], ["Cu", "1a", 0, 0, 0.6904], ["Cu", "1b", 0.5, 0.5, 0.1614], ["Au", "1b", 0.5, 0.5, 0.8361]], "relaxed_in": "r²SCAN", "before_relaxation": {"source": "a calculated one from the Open Quantum Materials Database", "space_group": "P4mm", "cell": {"a": 3.322, "c": 9.705}, "sites": [["Hf", "1a", 0, 0, 0], ["Hf", "1a", 0, 0, 0.331], ["Hf", "1b", 0.5, 0.5, 0.5329], ["Cu", "1a", 0, 0, 0.6877], ["Cu", "1b", 0.5, 0.5, 0.1635], ["Au", "1b", 0.5, 0.5, 0.8353]]}}, "notes_on_the_results": {"notes": ["The magnetic order is undecided, since a rougher run with opposed spins, which are slight within the atomic spheres, ended near or below parallel spins and wasn't followed up. DFT often gives a metal weak moments that the real one lacks, so this one's may not be real."]}, "run_times": {"relaxation_and_ground_state": ["The learned potential PET-MAD, first guess at the structure, which DFT may not use (6 atoms): 9 s on 4 vCPUs (Intel Xeon).", "Our DFT code, r²SCAN single point, 10 runs: from 12 s (6 atoms, 288 k-points, light settings) to 99 s (12 atoms, 144 k-points, spin-polarised, light settings) on 4 vCPUs, summing to 7.2 min.", "Our DFT code, r²SCAN relaxation (6 atoms, 384 k-points, spin-polarised, 5 steps): 17 s on 16 vCPUs (AMD EPYC).", "Our DFT code, r²SCAN relaxation (6 atoms, 384 k-points, 5 steps): 27 s on 4 vCPUs (AMD EPYC).", "Our DFT code, r²SCAN single point with band energies (6 atoms, 864 k-points, bands at 205 k-points, spin-polarised): 26 s on 16 vCPUs (AMD EPYC).", "Our DFT code, r²SCAN single point with density of states (6 atoms, 243 k-points, 1,944-point k-mesh for the density of states, spin-polarised): 14 s on 16 vCPUs (AMD EPYC).", "Our DFT code, r²SCAN+SOC single point with density of states (6 atoms, 243 k-points, 1,944-point k-mesh for the density of states): 37 s on 16 vCPUs (AMD EPYC).", "Together these used 56 vCPU-minutes."]}}